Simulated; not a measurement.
{"formula": "Rb2ZnO2", "space_group": "P2_1/c", "property": "elastic stiffness", "method": {"name": "r²SCAN, from the stresses under strains of about 1% with the atoms relaxed, at 0 K", "program": "dft", "known_error": "In our tests of r²SCAN on semiconductors and insulators without moments, the bulk modulus was typically 6% from the measured one (167 crystals), and the shear modulus 4%, mostly too high (57)."}, "notes": ["The constants are the independent ones, in Voigt's notation, with x along a and y in the plane of a and b.", "The first three moduli are a polycrystal's, as Hill's means of Reuss's and Voigt's bounds, and they give the sound speeds and the Debye temperature. The hydrostatic bulk modulus is a single crystal's, in the limit of zero pressure. The minimum conductivity is Cahill's estimate of what vibrations alone would carry in the same solid fully disordered, at high temperature, and isn't the crystal's.", "An elastically stable crystal can still have unstable vibrations.", "The remaining notes are on the crystal's structure and ground state.", "The gap of an oxide of Zn, Cd, In or tetravalent Sn in r²SCAN is often half the real one."], "values": {"bulk_modulus_GPa": 31.6, "shear_modulus_GPa": 12.0, "young_modulus_GPa": 32.0, "poisson_ratio": 0.33, "elastically_stable": true, "elastic_constants_GPa": {"C11": 46.4, "C12": 21.0, "C13": 27.2, "C22": 51.1, "C23": 26.8, "C33": 44.1, "C44": 13.0, "C55": 13.8, "C66": 12.7, "C15": -5.7, "C25": -3.4, "C35": -4.5, "C46": -1.4}, "density_g_per_cm3": 4.24, "hydrostatic_bulk_modulus_GPa": 30.9, "bulk_modulus_bounds_GPa": [30.9, 32.4], "shear_modulus_bounds_GPa": [11.7, 12.3], "universal_anisotropy_index": 0.33, "bulk_over_shear_modulus": 2.63, "young_moduli_along_x_y_z_GPa": [28.4, 34.1, 23.0], "linear_compressibilities_along_x_y_z_per_TPa": [12.5, 9.87, 10.1], "longitudinal_sound_speed_km_per_s": 3.35, "transverse_sound_speed_km_per_s": 1.68, "mean_sound_speed_km_per_s": 1.89, "debye_temperature_K": 204, "minimum_lattice_thermal_conductivity_W_per_m_K": 0.49}, "structure": {"cell": {"a": 9.543, "b": 6.313, "c": 15.943, "beta": 118.94}, "sites": [["Rb", "4e", 0.0652, 0.0652, 0.1198], ["Rb", "4e", 0.1809, 0.5842, 0.2609], ["Rb", "4e", 0.3583, 0.6778, 0.5273], ["Rb", "4e", 0.4191, 0.133, 0.663], ["Zn", "4e", 0.0873, 0.0528, 0.4597], ["Zn", "4e", 0.2572, 0.1254, 0.3693], ["O", "4e", 0.1164, 0.603, 0.8583], ["O", "4e", 0.1342, 0.6319, 0.0721], ["O", "4e", 0.2416, 0.2215, 0.9705], ["O", "4e", 0.358, 0.1909, 0.2999]], "relaxed_in": "r²SCAN", "starting_structure": "a measured one from the Crystallography Open Database"}, "ground_state": {"method": "r²SCAN", "program": "dft", "energy_above_hull_meV_per_atom": 0, "magnetic_order": "none"}, "run_times": {"this_property": ["r²SCAN relaxation in a fixed cell for the elastic constants, 9 runs (40 atoms, 24 k-points): from 22 s (3 steps) to 46 s (5 steps) on 16 vCPUs (AMD EPYC), summing to 5.5 min."]}}